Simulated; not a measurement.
{"material": "amorphous Al₀.₅Ti₀.₅O₁.₅N₀.₁₇ on 4H-SiC", "family": "amorphous insulators on GaN and silicon carbide", "design": {"channel": "4H-SiC", "host": "Ti", "guest": "Al", "share": 0.5, "nitrogen": 0.1}, "what": "one cell of amorphous Al₀.₅Ti₀.₅O₁.₅N₀.₁₇", "formula": "Al21Ti21N7O63", "method": "Quenched from the melt with the learned potential PET-MAD, which also gave the vibrations, and relaxed with its cell in r²SCAN (our DFT code). The gap with vibrations is from one snapshot, so its difference from the gap at rest is noisy. A gap is at Γ. It passes over one filled level for every 20 anions, and up to as many empty ones that are spread over fewer than ten atoms. The optical permittivity is from r²SCAN in VASP.", "check_against_measurements": {"summary": "Barriers for holes were compared with 18 photoemission values from three groups, mostly of simple oxides on GaN. A change of insulator within one group's values was 0.63 eV off, against 1.03 eV for predicting no change, but among the metal oxides alone it was hardly better than predicting no change. Barriers for electrons failed the same check (1.6 eV off, no better than no change), and oxynitrides, the interface's own dipole and the other properties are unchecked.", "properties": {"barrier for holes": {"bar": "missed, with an error in a change of 0.63 eV, where 0.5 was allowed and predicting no change gives 1.03", "least_change_taken_as_resolved": "0.65 eV"}}, "failed": {"barrier for electrons": "an error in a change of 1.63 eV, against a bar of 0.50 and 1.60 for predicting no change"}}, "known_limit": "Against 12 measured cases on GaN and SiC, ten of this method's conduction edges were within about 0.8 eV, as often high as low. MgO's was about 3 eV too low, and that of an oxide of Al and Ti 1.5 eV too high. So a change in the barrier for electrons between insulators was no better than predicting none.", "caveats": ["By our own rule, a cell is partly crystallised if its cations' strongest Bragg peak is over half a perfect crystal's. Glassy ones have 0.15 to 0.4 of it, and some lie between.", "The hybrid's gaps of these glasses can miss those of real films by about 2 eV either way. Silica's is 9.9 eV against a measured 8.9 (Afanas'ev and Stesmans, 2000), and MgO's barriers on GaN are 2.3 eV for holes and 0.1 for electrons, against a measured 1.2 and 2.8 (Supardan and colleagues, 2019)."], "quench_ps": 13.8, "partly_crystallised": false, "density_g_cm3": 3.112, "optical_permittivity_zz": 3.907, "gap_ev": {"r2scan": 2.896, "hse06": 3.971, "dielectric_dependent_pbe0": 4.783, "dielectric_dependent_pbe0_with_vibrations": 4.611}, "cations": {"Al": {"anions_around": 4.429, "median_bond_angstrom": 1.813}, "Ti": {"anions_around": 5.048, "median_bond_angstrom": 1.929}}, "largest_force_left_ev_angstrom": 0.038, "structure_from_learned_potential": {"lattice_angstrom": [[11.28, 0.0, 0.0], [0.0, 11.28, 0.0], [0.0, 0.0, 11.28]], "sites_fractional": [["O", 0.7471, 0.9582, 0.2714], ["O", 0.4286, 0.4532, 0.2455], ["O", 0.9607, 0.3296, 0.225], ["Al", 0.356, 0.465, 0.8099], ["O", 0.8604, 0.2567, 0.6181], ["Ti", 0.6918, 0.2412, 0.9911], ["Ti", 0.5419, 0.4783, 0.1447], ["O", 0.2658, 0.1481, 0.2021], ["Ti", 0.3648, 0.0145, 0.197], ["O", 0.9512, 0.5553, 0.661], ["O", 0.9107, 0.5737, 0.9174], ["O", 0.7109, 0.0766, 0.7094], ["N", 0.7921, 0.3688, 0.0686], ["O", 0.7409, 0.6647, 0.358], ["O", 0.6863, 0.589, 0.0175], ["Ti", 0.226, 0.4246, 0.5866], ["Al", 0.5628, 0.3558, 0.7077], ["Ti", 0.9501, 0.2893, 0.0464], ["O", 0.3088, 0.57, 0.5308], ["Ti", 0.9644, 0.5112, 0.5018], ["O", 0.8992, 0.55, 0.1836], ["Al", 0.9002, 0.648, 0.3163], ["Al", 0.3736, 0.523, 0.3826], ["Al", 0.3986, 0.7325, 0.1878], ["O", 0.5239, 0.9722, 0.663], ["O", 0.6598, 0.4853, 0.2584], ["O", 0.6022, 0.8601, 0.4428], ["O", 0.2988, 0.7518, 0.0611], ["Al", 0.4432, 0.2534, 0.9578], ["O", 0.6488, 0.375, 0.5524], ["N", 0.5412, 0.128, 0.9109], ["O", 0.2915, 0.2601, 0.0048], ["Al", 0.8732, 0.9068, 0.1807], ["O", 0.3257, 0.8677, 0.8335], ["N", 0.2712, 0.2779, 0.6502], ["O", 0.9189, 0.0201, 0.7855], ["Ti", 0.1879, 0.1509, 0.7383], ["O", 0.1438, 0.8273, 0.375], ["Al", 0.29, 0.7939, 0.3969], ["N", 0.6699, 0.0986, 0.4636], ["O", 0.8324, 0.4488, 0.4213], ["Al", 0.8411, 0.7031, 0.6111], ["O", 0.9276, 0.6816, 0.4803], ["O", 0.5493, 0.3308, 0.0504], ["O", 0.6839, 0.1059, 0.09], ["Ti", 0.6532, 0.9571, 0.5576], ["Al", 0.2171, 0.6328, 0.0002], ["Al", 0.319, 0.8879, 0.9824], ["Al", 0.4457, 0.6105, 0.599], ["N", 0.2989, 0.0514, 0.6753], ["O", 0.7177, 0.6086, 0.5931], ["O", 0.6904, 0.2961, 0.8058], ["Ti", 0.371, 0.1641, 0.5816], ["O", 0.7625, 0.782, 0.1446], ["Al", 0.9942, 0.1702, 0.282], ["Ti", 0.002, 0.631, 0.8058], ["O", 0.3209, 0.8376, 0.5381], ["O", 0.5033, 0.0825, 0.2458], ["O", 0.1434, 0.5503, 0.1078], ["O", 0.1105, 0.2017, 0.3897], ["O", 0.5156, 0.5672, 0.4585], ["O", 0.0668, 0.3847, 0.5381], ["O", 0.1236, 0.1147, 0.901], ["O", 0.5499, 0.7895, 0.2108], ["Ti", 0.0092, 0.8922, 0.3936], ["Al", 0.5601, 0.0992, 0.7537], ["O", 0.069, 0.3683, 0.9879], ["O", 0.1311, 0.6792, 0.8808], ["O", 0.6301, 0.8624, 0.9613], ["O", 0.3489, 0.8758, 0.2733], ["O", 0.4752, 0.4932, 0.6977], ["Ti", 0.6755, 0.8047, 0.3073], ["O", 0.337, 0.6632, 0.3167], ["Al", 0.0622, 0.4709, 0.2189], ["O", 0.3502, 0.1544, 0.4199], ["Ti", 0.8137, 0.1896, 0.7563], ["O", 0.9898, 0.9394, 0.5437], ["O", 0.0361, 0.1566, 0.1107], ["Ti", 0.3822, 0.872, 0.6813], ["O", 0.9321, 0.7663, 0.7327], ["O", 0.0627, 0.1518, 0.646], ["O", 0.4863, 0.6272, 0.0985], ["Ti", 0.9665, 0.0552, 0.9365], ["Ti", 0.7918, 0.3869, 0.2451], ["O", 0.4456, 0.9506, 0.0619], ["N", 0.8626, 0.1912, 0.9303], ["Al", 0.9145, 0.9137, 0.6746], ["O", 0.2241, 0.4936, 0.7319], ["Ti", 0.7464, 0.2443, 0.4735], ["O", 0.9747, 0.0114, 0.2788], ["O", 0.9022, 0.1969, 0.4155], ["O", 0.7792, 0.8581, 0.6077], ["O", 0.295, 0.3884, 0.4224], ["O", 0.1876, 0.3642, 0.2076], ["Al", 0.19, 0.1389, 0.053], ["Al", 0.0087, 0.2313, 0.5266], ["Ti", 0.6736, 0.5251, 0.4698], ["Al", 0.8274, 0.5339, 0.0404], ["O", 0.9303, 0.7955, 0.2791], ["Al", 0.2147, 0.4021, 0.0524], ["O", 0.3031, 0.5026, 0.9569], ["Ti", 0.6336, 0.7369, 0.06], ["O", 0.4677, 0.736, 0.681], ["O", 0.0379, 0.5484, 0.3539], ["O", 0.5148, 0.2129, 0.656], ["Ti", 0.2526, 0.2541, 0.3341], ["Al", 0.5837, 0.0047, 0.0078], ["O", 0.4479, 0.343, 0.8349], ["N", 0.7157, 0.2544, 0.3003], ["Ti", 0.6558, 0.0984, 0.287], ["O", 0.2362, 0.9902, 0.0631], ["O", 0.9211, 0.9447, 0.0381]]}, "structure_after_r2scan": {"lattice_angstrom": [[11.652, -0.148, 0.073], [-0.148, 11.275, -0.137], [0.073, -0.137, 10.879]], "sites_fractional": [["O", 0.7554, 0.9568, 0.2707], ["O", 0.4327, 0.453, 0.2373], ["O", 0.9633, 0.3378, 0.2201], ["Al", 0.3675, 0.4673, 0.8166], ["O", 0.869, 0.2555, 0.6239], ["Ti", 0.6872, 0.2422, 0.9921], ["Ti", 0.5499, 0.4825, 0.141], ["O", 0.2708, 0.1391, 0.1878], ["Ti", 0.3767, 0.03, 0.2501], ["O", 0.9812, 0.5432, 0.6776], ["O", 0.9013, 0.5893, 0.9239], ["O", 0.7016, 0.071, 0.7195], ["N", 0.7931, 0.3724, 0.0641], ["O", 0.7427, 0.6706, 0.3689], ["O", 0.6739, 0.5788, 0.0204], ["Ti", 0.2312, 0.419, 0.5835], ["Al", 0.5648, 0.3573, 0.7116], ["Ti", 0.9508, 0.2982, 0.0379], ["O", 0.3208, 0.5598, 0.5333], ["Ti", 0.9669, 0.5088, 0.5139], ["O", 0.8818, 0.5549, 0.1906], ["Al", 0.8987, 0.6483, 0.3257], ["Al", 0.3818, 0.5178, 0.3796], ["Al", 0.4037, 0.7381, 0.1939], ["O", 0.5151, 0.9812, 0.6513], ["O", 0.6592, 0.4799, 0.2661], ["O", 0.6027, 0.8664, 0.4419], ["O", 0.2995, 0.7544, 0.0721], ["Al", 0.4393, 0.2529, 0.9622], ["O", 0.6541, 0.3749, 0.5602], ["N", 0.5275, 0.127, 0.9144], ["O", 0.2872, 0.2612, 0.9966], ["Al", 0.8727, 0.9009, 0.1751], ["O", 0.3394, 0.8647, 0.8418], ["N", 0.274, 0.2674, 0.635], ["O", 0.9155, 0.0304, 0.7745], ["Ti", 0.1863, 0.1486, 0.7256], ["O", 0.1488, 0.8214, 0.3512], ["Al", 0.282, 0.7852, 0.4034], ["N", 0.6842, 0.1044, 0.4687], ["O", 0.8321, 0.4467, 0.4306], ["Al", 0.8217, 0.7178, 0.6068], ["O", 0.9215, 0.6699, 0.4934], ["O", 0.5515, 0.3297, 0.0539], ["O", 0.6729, 0.1034, 0.0892], ["Ti", 0.6542, 0.9663, 0.5608], ["Al", 0.2163, 0.6356, 0.0065], ["Al", 0.3056, 0.8937, 0.9948], ["Al", 0.454, 0.6086, 0.6006], ["N", 0.301, 0.049, 0.6716], ["O", 0.714, 0.6091, 0.606], ["O", 0.6876, 0.2898, 0.8133], ["Ti", 0.3748, 0.1552, 0.5738], ["O", 0.7599, 0.7783, 0.1374], ["Al", 0.9942, 0.1715, 0.2711], ["Ti", 0.9967, 0.645, 0.8126], ["O", 0.2912, 0.8191, 0.5569], ["O", 0.5193, 0.0876, 0.2676], ["O", 0.1421, 0.5471, 0.1123], ["O", 0.1113, 0.1977, 0.3772], ["O", 0.5218, 0.5593, 0.4575], ["O", 0.0737, 0.3827, 0.5311], ["O", 0.1148, 0.1309, 0.8856], ["O", 0.5539, 0.7967, 0.2123], ["Ti", 0.0243, 0.8986, 0.3761], ["Al", 0.5547, 0.1033, 0.7531], ["O", 0.0698, 0.3722, 0.9754], ["O", 0.1297, 0.6794, 0.8861], ["O", 0.6029, 0.8643, 0.9676], ["O", 0.3616, 0.8759, 0.2962], ["O", 0.486, 0.5002, 0.7071], ["Ti", 0.6802, 0.8059, 0.3087], ["O", 0.3412, 0.6592, 0.3209], ["Al", 0.071, 0.4656, 0.2267], ["O", 0.3397, 0.1272, 0.4015], ["Ti", 0.8124, 0.1812, 0.76], ["O", 0.9981, 0.9282, 0.534], ["O", 0.0352, 0.1632, 0.1007], ["Ti", 0.381, 0.8698, 0.6828], ["O", 0.9209, 0.7693, 0.7289], ["O", 0.0687, 0.1399, 0.6269], ["O", 0.4875, 0.6318, 0.1], ["Ti", 0.9683, 0.0586, 0.9351], ["Ti", 0.795, 0.3944, 0.2436], ["O", 0.4196, 0.9715, 0.0826], ["N", 0.8597, 0.1883, 0.9327], ["Al", 0.9178, 0.9157, 0.6665], ["O", 0.2408, 0.4787, 0.7352], ["Ti", 0.7586, 0.2513, 0.4754], ["O", 0.976, 0.0121, 0.2646], ["O", 0.9086, 0.2003, 0.4099], ["O", 0.7815, 0.8699, 0.5994], ["O", 0.3076, 0.3762, 0.4163], ["O", 0.1881, 0.3591, 0.2049], ["Al", 0.1882, 0.1318, 0.0401], ["Al", 0.0121, 0.2325, 0.5228], ["Ti", 0.6751, 0.5226, 0.473], ["Al", 0.8155, 0.5414, 0.0432], ["O", 0.9287, 0.7952, 0.2811], ["Al", 0.2123, 0.4012, 0.0438], ["O", 0.3047, 0.5082, 0.9626], ["Ti", 0.6259, 0.7361, 0.0573], ["O", 0.4773, 0.7453, 0.6665], ["O", 0.0349, 0.5502, 0.358], ["O", 0.5126, 0.2152, 0.6529], ["Ti", 0.2491, 0.2494, 0.3222], ["Al", 0.5584, 0.0069, 0.0169], ["O", 0.4521, 0.3456, 0.8396], ["N", 0.7295, 0.2539, 0.2985], ["Ti", 0.6713, 0.0981, 0.2851], ["O", 0.1909, 0.9789, 0.029], ["O", 0.9144, 0.9431, 0.0275]]}, "run_times": ["r²SCAN and HSE06 on the channel's crystal in our DFT code (8 atoms): 8 s on 16 vCPUs (Intel Xeon).", "melt, quench and vibrations of the glass with PET-MAD, 6 runs (112 atoms): 2,227 to 2,305 s each on 4 vCPUs (AMD EPYC).", "r²SCAN relaxation of the glass in our DFT code, 6 runs (112 atoms): 220 to 938 s each on 16 vCPUs (AMD EPYC).", "levels of the glass in our DFT code, once with HSE06 and twice with dielectric-dependent PBE0, 6 runs (112 atoms): 280 to 652 s each on 16 vCPUs (AMD EPYC).", "melt and quench of the insulator on the channel with PET-MAD, 10 runs (286 atoms): 1,149 to 1,567 s each on 16 vCPUs (AMD EPYC).", "r²SCAN relaxation of the stack in our DFT code, 10 runs (382 atoms): 192 to 614 s each on 16 vCPUs (Intel Xeon)."]}